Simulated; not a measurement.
{"formula": "Y2Pd3Si2", "space_group": "C2/m", "property": "plasma frequency and Fermi velocity", "method": {"name": "r²SCAN", "program": "The DFT code and BoltzTraP2 26.3.1", "known_error": "In our tests on 28 metals, its plasma frequencies missed the measured ones by 13% in the median and were mostly too high, most of all in the magnets Fe and FeSn, at 1.7 and 2.6 times the measured."}, "notes": ["BoltzTraP2 interpolated the bands from 1224 irreducible k-points. The sums over the Fermi surface are at 300 K, without spin–orbit coupling. The plasma frequency is Drude's, unscreened. All electrons are taken to have one mean free path λ, which isn't calculated. Correlations that make electrons heavier are left out."], "structure": {"cell": {"a": 10.268, "b": 3.89, "c": 6.963, "beta": 114.51}, "sites": [["Y", "4i", 0.3667, 0, 0.2318], ["Pd", "2a", 0, 0, 0], ["Pd", "4i", 0.13, 0, 0.435], ["Si", "4i", 0.3493, 0, 0.7805]], "relaxed_in": "r²SCAN", "starting_structure": "a calculated one from the Alexandria database"}, "values": {"plasma_frequency_eV": 3.54, "rms_fermi_velocity_1e5_m_per_s": 4.22, "resistivity_times_mean_free_path_1e-16_ohm_m2": 17.7, "lowest_plasma_frequency_eV": 2.18, "highest_plasma_frequency_eV": 4.77, "resistivity_times_mean_free_path_along_best_axis_1e-16_ohm_m2": 10.2, "resistivity_times_mean_free_path_along_worst_axis_1e-16_ohm_m2": 40.3}, "ground_state": {"method": "r²SCAN", "program": "dft", "energy_above_hull_meV_per_atom": 77, "magnetic_order": "none"}, "notes_on_the_results": {"notes": ["The plasma frequency is 4.77 eV along b, 3.17 at 16° from the normal to the bc plane and 2.18 at 16° from c, with a root mean square of 3.54. On their own k-mesh, these sums have 0.49 states per eV and atom at the Fermi level.", "The resistivity times λ is 10.2 × 10⁻¹⁶ Ω m² along b, 21.5 at 13° from the normal to the bc plane and 40.3 at 13° from c, with a harmonic mean of 17.7."]}, "run_times": {"this_property": ["r²SCAN single point with band energies, 5 runs (7 atoms, 392 k-points): from 8 s (bands at 320 k-points) to 20 s (bands at 1,224 k-points) on 16 vCPUs (AMD EPYC), summing to 68 s.", "BoltzTraP2, band interpolation and Boltzmann transport, 3 runs (7 atoms, 5 bands): from 4 s (164 irreducible k-points) to 7 s (1,224 irreducible k-points) on 4 vCPUs (AMD EPYC), summing to 15 s.", "Together these used 19 vCPU-minutes."]}}